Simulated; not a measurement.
{"formula": "RbCrSn2Cl8", "space_group": "P-1", "property": "magnetic ground state among collinear orders", "method": {"name": "r²SCAN+U+rVV10 (U = 1 eV on Cr)", "program": "dft", "known_error": "On oxides and halides with a U in our tests, it told rightly whether a magnet has a net moment or is an antiferromagnet in 158 of 184, missed measured ordered moments by 0.3 μB on average, and gave an order to 10 of 11 that really have none. Its competing phases and elements may have used any of our builds. Put on one zero, their energies agreed within 0.13 meV per atom in nine of ten, but about one magnetic run in fifty ended in another state."}, "notes": ["The moments are spins alone, and a site's is that within a sphere whose radius is about 0.4 of its atom's shortest bond.", "The values with spin–orbit coupling rest on a further run, with no atom moved and the spins started along c. All the others leave it out.", "In our tests on five chlorides and bromides, the gap in r²SCAN with a U was up to 1.5 eV too narrow."], "caution": "Some of these results are doubtful; see the notes after them.", "structure": {"cell": {"a": 6.726, "b": 6.428, "c": 8.126, "alpha": 71.44, "beta": 88.44, "gamma": 88.95}, "sites": [["Rb", "1a", 0, 0, 0], ["Cr", "1g", 0, 0.5, 0.5], ["Sn", "2i", 0.4565, 0.4677, 0.2658], ["Cl", "2i", 0.0522, 0.3969, 0.2442], ["Cl", "2i", 0.2415, 0.7724, 0.3865], ["Cl", "2i", 0.2469, 0.2482, 0.6406], ["Cl", "2i", 0.4456, 0.7681, 0.9706]], "relaxed_in": "r²SCAN+U+rVV10 (U = 1 eV on Cr)", "starting_structure": "a calculated one from the Alexandria database"}, "values": {"magnetic_order": "antiferromagnetic", "kind_of_order_is_decided_in_this_method": true, "net_moment_μB_per_formula_unit": 0.0, "site_moments_μB": {"Cr": [2.73, -2.73]}, "with_spin_orbit": {"sizes_of_spin_moments_μB": {"Cr": 2.73}}, "without_it_on_the_same_k_points": {"sizes_of_spin_moments_μB": {"Cr": 2.73}}, "list_of_orders": [{"order": "the ground state's order (spins opposed in all of the Cr–Cr pairs at 6.43 Å, all at 6.73 Å and none at 8.13 Å)", "energy_meV_per_magnetic_atom": -0.7}, {"order": "spins opposed in all of the Cr–Cr pairs at 6.43 Å, all at 6.73 Å and all at 8.13 Å", "energy_meV_per_magnetic_atom": -0.6}, {"order": "spins opposed in none of the Cr–Cr pairs at 6.43 Å, all at 6.73 Å and none at 8.13 Å", "energy_meV_per_magnetic_atom": -0.6}, {"order": "spins opposed in none of the Cr–Cr pairs at 6.43 Å, all at 6.73 Å and all at 8.13 Å", "energy_meV_per_magnetic_atom": -0.5}, {"order": "parallel spins", "energy_meV_per_magnetic_atom": 0}]}, "ground_state": {"method": "r²SCAN+U+rVV10", "program": "dft", "energy_above_hull_meV_per_atom": 23}, "notes_on_the_results": {"notes": ["By their coarse meshes of k-points, the list's energies can be several meV off.", "The lowest orders that were compared lie within 1 meV per magnetic atom of each other, so in this method the crystal would order only below about 10 K, if at all, unless other pairs of spins couple more strongly.", "Spins are opposed in all of the Cr–Cr pairs at 6.43 Å and in all at 6.73 Å. The spins form alternating (110) layers, 4.5 Å apart. With its spins parallel, the net moment is 3.00 μB per formula unit, which counts the spin outside the spheres too.", "This is the lowest state found from 13 collinear starts. The list's distances and energies, per Cr, are from rougher runs with fewer k-points, on the structure relaxed from parallel spins. With the full k-points, and relaxed only where that promised a gain, this state lies 0.7 meV per Cr below parallel spins. Relaxing this order promised next to no gain, so its structure is the one to which the parallel start relaxed. The list leaves out further states, from −0.1 up."]}}